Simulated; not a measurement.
{"formula": "KNaZrCl6", "space_group": "P-31c", "property": "effective masses", "method": {"name": "r²SCAN+rVV10 without spin–orbit coupling or phonons, as the bare bands' conductivity masses, averaged over each edge's carriers at 300 K", "program": "The DFT code and BoltzTraP2 26.3.1"}, "notes": ["A carrier's mass is the harmonic mean over directions.", "The distance to the next band is the least at one k-point, among the states within 0.1 eV of the edge.", "Coordinates of k are in the reciprocal axes of the conventional cell.", "The remaining notes are on the crystal's structure and ground state.", "The gap of a halide in r²SCAN+rVV10 is typically 25 to 35% too narrow, by our tests."], "caution": "Some of these results are doubtful; see the notes after them.", "values": {"electron_mass_mₑ": 16, "electron_masses_by_direction_mₑ": {"in the ab plane": 15, "along c": 21}, "electron_density_of_states_mass_mₑ": 16, "effective_density_of_conduction_states_at_300_K_per_cm3": 1.6e+21, "conduction_bottom_at": "Γ", "distance_to_the_next_conduction_band_eV": 0.0, "hole_mass_mₑ": 14, "hole_masses_by_direction_mₑ": {"in the ab plane": 27, "along c": 7.2}, "hole_density_of_states_mass_mₑ": 23, "effective_density_of_valence_states_at_300_K_per_cm3": 2.7e+21, "valence_top_at": "near k = (0.36, 0, 0)", "distance_to_the_next_valence_band_eV": 0.0}, "structure": {"cell": {"a": 6.894, "c": 12.684}, "sites": [["K", "2b", 0, 0, 0], ["Na", "2c", "1/3", "2/3", 0.25], ["Zr", "2d", "2/3", "1/3", 0.25], ["Cl", "12i", 0.031, 0.3842, 0.6368]], "relaxed_in": "r²SCAN+rVV10", "starting_structure": "a calculated one from the Alexandria database"}, "ground_state": {"method": "r²SCAN+rVV10", "program": "dft", "energy_above_hull_meV_per_atom": 17, "magnetic_order": "none"}, "notes_on_the_results": {"notes": ["A check of the slopes at some points suggests that the interpolation makes the holes about 10% too heavy."], "on_the_method": {"known_error": "We have no test on bands as narrow as its electrons' and holes', whose masses depend strongly on the functional, and whose real carriers often hop as small polarons."}}, "run_times": {"this_property": ["r²SCAN+rVV10 single point with band energies, 5 runs (18 atoms, 32 k-points): from 10 s (bands at 24 k-points) to 19 s (bands at 320 k-points) on 16 vCPUs, summing to 73 s.", "r²SCAN+rVV10 single point with band energies (18 atoms, 32 k-points, bands at 1 k-point): 10 s on 4 vCPUs (Intel Xeon).", "BoltzTraP2, band interpolation and Boltzmann transport (18 atoms, 19 bands, 154 irreducible k-points): 12 s on 4 vCPUs (AMD EPYC).", "Together these used 21 vCPU-minutes."]}}